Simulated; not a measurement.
{"formula": "CdZnSi2P4", "space_group": "I-4", "property": "point defect", "of": {"defect": "In on Cd's site"}, "method": {"name": "r²SCAN supercell at one k-point, searched from several starting structures in PBEsol, corrected for its size, and set against HSE06's band edges", "program": "VASP 6.6.1, with our DFT code for the band edges and the permittivity, and pydefect 0.10.1 for the correction", "known_error": "Twenty donors' levels were 0.15 eV from measured ones on average, but the seven deeper than 0.1 eV were 0.4 off and the worst 1.4; formation energies were 0.5 eV off for Schottky and Frenkel pairs, nearly all in halides, and a like calculation of neutral oxygen vacancies was 0.8 eV off."}, "notes": ["Charges from +1 to −1 were calculated, in a supercell of 48 atoms whose images lie 10.2 Å apart. There, at one mean-value k-point, away from Γ, VASP relaxed seven defect structures with PBEsol, and then, with r²SCAN, the best at each charge that the defect held. A relaxation stops, often at its first step in the second functional, once it is predicted to gain under 4 meV more in the first or 8 meV in the second, and that gain is counted. One that runs out of steps may have up to 50 meV left. The size correction (after Kumagai and Oba) uses a static permittivity of 11.6 to 11.8 by axis.", "Only the nearest neighbours are listed, so longer bonds may be left out.", "The remaining notes are on the crystal's structure and ground state.", "The gap in r²SCAN is typically 20 to 30% too narrow, by our tests."], "caution": "Some of these results are doubtful; see the notes after them.", "structure": {"cell": {"a": 5.527, "c": 10.512}, "sites": [["Cd", "2a", 0, 0, 0], ["Zn", "2c", 0, 0.5, 0.25], ["Si", "2b", 0, 0, 0.5], ["Si", "2d", 0, 0.5, 0.75], ["P", "8g", 0.2183, 0.2385, 0.6304]], "relaxed_in": "r²SCAN", "starting_structure": "a calculated one from the Open Quantum Materials Database"}, "values": {"host_band_gap_eV": 2.13, "stable_charges": [1, 0], "transition_levels": [{"charges": "+1/0", "above_valence_band_eV": 2.09, "below_conduction_band_eV": 0.04, "kind": "shallow donor"}], "formation_energy_with_fermi_level_at_valence_band_top_eV": {"+1": -1.15, "0": 0.94}, "formation_energy_with_fermi_level_in_mid_gap_eV": -0.08, "growth_for_these_energies": {"favours_the_defect": "most", "chemical_potentials_from_elements_at_0_K_eV": {"In": -0.65, "Cd": -0.69}, "in_equilibrium_with": ["the phases into which the crystal would decompose, in its place", "solid ZnSiP₂ from the Materials Project", "solid InP from the Materials Project", "solid SiP from the Materials Project"]}}, "ground_state": {"method": "r²SCAN", "program": "our DFT code", "energy_above_hull_meV_per_atom": 14, "magnetic_order": "none"}, "notes_on_the_results": {"notes": ["Aligned by the mean electrostatic potential, HSE06's valence-band top lies 0.31 eV below r²SCAN's, and its conduction-band bottom 0.10 eV above r²SCAN's, whose gap is 1.72 eV with the supercell's settings. Unless it is said below, a deep level stays put while those edges move, so its depth changes by that edge's shift.", "The level (+1/0) is shallow: no deeper state of its electron was found by a search that began in PBEsol, and a hydrogen-like model with a calculated band mass of 0.44 free-electron masses binds it by roughly 0.043 eV.", "At a charge of +1, it has 4 P at 2.53 Å, where Cd had 4 P at 2.53 Å.", "These energies put the crystal 14 meV per atom above its competing phases of other formulas, which is within the functional's error, so it is taken as level with them, which narrows the chemical potentials' range or fixes them.", "At a charge of −1 the extra electrons spread widely from each of the search's usual starting structures that settled in PBEsol, whose conduction band lies too low. So three distorted starting structures were relaxed again at a k-point where that band lies 0.28 eV higher. The lowest structure that kept those electrons localised gave no such state back at the usual k-point, with its atoms held. A DX centre isn't ruled out.", "These further numbers aren't settled. A state at a charge of 0 isn't counted, since some of the charge is in a band. If it is counted, then by r²SCAN's own states, at +1, 0 and −1, (+1/0) lies 0.09 eV inside the conduction band. A carrier in a wide orbital is counted from its band edge there, and moves with it from r²SCAN to HSE06. The energy of so spread an electron depends on the cell. At its one k-point, the perfect crystal's lowest empty level lies 0.38 eV above the conduction-band bottom.", "With the Fermi level less than 1.15 eV above the valence-band top its energy is below zero, so it would form until it had pushed the Fermi level back."]}, "run_times": {"this_property": ["Our DFT code, r²SCAN single point (8 atoms, 4×4×4 k-mesh): 6 s on 4 vCPUs (AMD EPYC).", "Our DFT code, HSE06 single point with band energies (8 atoms, 4×4×4 k-mesh, bands at 1 k-point): 25 s on 16 vCPUs (AMD EPYC).", "Our DFT code, r²SCAN single point with band energies (8 atoms, 128 k-points, bands at 4 k-points): 14 s on 4 vCPUs (Intel Xeon).", "Our DFT code, r²SCAN DFPT Γ-point phonons, permittivity and Born charges with their ground state (8 atoms, 5×5×5 k-mesh, further k-points of its own for the field's response): 24 s on 16 vCPUs (AMD EPYC).", "pydefect, finite-size charge corrections, 8 runs: 2 to 3 s each on 4 vCPUs, summing to 19 s.", "Its runs, timed or not, include those on the perfect crystal, and any on an element, but not those behind its hull of competing phases."]}}